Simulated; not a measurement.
{"material": "amorphous SiO₂/largely crystalline HfO₂ with an oxide layer of 50% Ca and 50% Mg", "family": "dipole layers between amorphous silica and largely crystalline hafnia", "design": {"dopant": "Mg", "codopant": "Ca", "share": 50}, "added_cations_1e14_per_cm2": {"Ca": 3.63, "Mg": 3.63}, "method": "Learned potentials made this structure. NEP89 quenched the two films, and PET-MAD relaxed them, and then, with every mass set to 25 u, melted the middle of the stack at 5000 K, held it at 3200 K for 4.5 ps, cooled it to 1400 K in 9 ps and then to 100 K, and relaxed it. r²SCAN at 500 eV (PAW, Γ point, dipole correction) then relaxed it for up to 12 steps, towards 0.12 eV/Å. Atoms tagged 0 stayed where the potentials put them, and those tagged 2 moved as one body. The undoped stacks' and crystalline oxides' values were calculated beforehand in the DFT code, with the same PAW files. A threshold shift is the vacuum step of a blank, which is the same stack with a layer of HfO₂, less this stack's.", "check_against_measurements": "This method missed its check: for six elements, differences between mean shifts were 0.32 V off, where 0.25 was allowed and predicting no change gives 0.44. That supports a large change's direction, and not its size. The other quantities are unchecked. No measured shift was compared for Ca.", "limits": "There is no silicon channel, gate metal or fixed charge, and the layer was put at the interface by hand. The potentials have no explicit long-range electrostatics. PET-MAD's energies favour large dipoles more than r²SCAN's do, so it probably exaggerates differences between layers. The slab's free faces can set its gap. The melt's height is fixed by an assumed volume for each oxide, which the added thickness mostly repeats.", "note": "This is one small glass. Its step scatters from glass to glass by 0.6 to 1.2 V, depending on the layer, so only the mean of many is a prediction. A state's shares are as the DFT code divides it among the atoms, and another division would give other shares.", "zero_of_the_shifts": "The blank only adds HfO₂ to HfO₂, which should shift nothing, yet its vacuum step lies 0.26 ± 0.05 V from that of the stack with no layer, for an unknown cause. So the zero of these shifts is unsure by about that much, and those from the blank were mostly more negative than the measured ones.", "threshold_shift_of_all_cells_V": {"mean": -0.598, "standard_error": 0.076, "cells": 128, "mean_from_the_stack_with_no_layer": -0.333}, "r2SCAN": {"vacuum_step_hafnia_less_silica_eV": -1.83, "slab_gap_eV": 4.101, "highest_filled_state_shares": {"Si": 0.02, "O": 0.95, "Hf": 0.02, "Ca": 0.0, "Mg": 0.01}, "lowest_empty_state_shares": {"Si": 0.0, "O": 0.4, "Hf": 0.6, "Ca": 0.0, "Mg": 0.0}, "threshold_shift_V": 0.434, "largest_force_left_eV_per_angstrom": 0.118, "dopants": {"Ca": {"effective_coordination_number": 4.83, "oxygen_bond_angstrom": 2.342, "share_of_its_oxygens_on_Si": 0.59, "share_of_its_oxygens_on_Hf": 0.47}, "Mg": {"effective_coordination_number": 4.23, "oxygen_bond_angstrom": 2.03, "share_of_its_oxygens_on_Si": 0.5, "share_of_its_oxygens_on_Hf": 0.57}}, "Si_O_Si_bridges": 44, "oxygens_on_one_Si": 9, "O_O_bonds": 0}, "structure_from_the_learned_potentials": {"cell_angstrom": [10.5, 10.5, 28.0], "elements": "Si O O Si O O O O O O O O O O Si O O O O Si O Si O Si O O O Si O O Si O Si Si O O O O O Si O O Si Si Si Si Si O O O O O O Si Si O O O Si Si Si Si O O O O O O Si Si O O O O Hf O O Hf Hf O O Hf O O O O O Hf Hf O O Hf Hf O O Hf O O O O O Hf O O O Hf Hf Hf O O Hf O O O Hf O O O O O O O O Hf O Hf Hf Hf Hf O O O O O O O O Hf Hf Hf Hf O O O Ca O O O O O Ca Ca Ca O O O Mg Mg Mg Mg", "tags": "1001111100110100100000001010110110011001000101000001100100111100111110012212212222211111122211212111212122211212122211221122112121112212122211111111111111111111", "positions_angstrom": [[5.735, 5.808, 9.849], [6.033, 1.217, 6.313], [3.886, 8.082, 8.629], [4.607, 5.427, 14.524], [9.188, 1.033, 12.634], [0.292, 7.183, 11.723], [9.83, 0.54, 10.027], [6.956, 4.918, 10.446], [4.447, 2.524, 8.039], [1.002, 2.716, 5.276], [4.828, 3.893, 14.999], [9.56, 3.396, 14.039], [8.086, 0.843, 7.999], [1.566, 7.759, 9.815], [3.244, 1.565, 8.569], [6.092, 9.52, 7.845], [1.747, 5.027, 11.571], [9.304, 9.105, 8.048], [6.905, 5.936, 6.041], [1.547, 9.244, 5.88], [5.449, 5.414, 8.292], [9.769, 4.477, 8.509], [0.288, 3.91, 7.408], [2.596, 6.413, 6.003], [6.325, 7.307, 10.041], [10.462, 9.365, 5.601], [7.822, 9.483, 10.234], [6.982, 0.121, 7.015], [3.486, 5.694, 13.315], [3.749, 3.407, 12.25], [2.14, 1.703, 5.891], [7.318, 2.099, 14.259], [3.403, 4.87, 11.831], [4.805, 9.402, 8.816], [7.857, 9.764, 5.947], [8.965, 3.511, 9.529], [2.53, 8.188, 12.488], [8.753, 5.523, 7.818], [1.642, 5.239, 5.405], [2.573, 0.881, 11.322], [5.622, 3.816, 6.14], [9.032, 7.354, 5.984], [8.516, 5.862, 6.254], [8.559, 2.39, 13.263], [4.952, 2.414, 6.489], [10.324, 0.531, 11.594], [9.152, 8.893, 6.412], [4.192, 6.049, 5.983], [2.104, 0.169, 5.339], [2.278, 7.878, 5.298], [9.487, 4.816, 5.393], [2.916, 1.894, 10.089], [0.154, 9.493, 12.006], [5.515, 5.344, 6.656], [2.284, 7.912, 8.38], [5.225, 9.58, 10.376], [2.138, 6.531, 7.558], [2.01, 1.713, 7.527], [8.754, 10.246, 9.102], [1.45, 8.543, 11.308], [0.375, 5.76, 10.981], [8.303, 4.166, 10.878], [3.814, 0.082, 8.407], [1.738, 9.137, 7.483], [0.232, 5.426, 9.43], [7.821, 3.113, 11.985], [4.357, 5.581, 10.716], [2.167, 9.95, 10.658], [6.525, 8.7, 10.88], [0.465, 4.179, 5.818], [3.65, 2.209, 5.541], [6.326, 8.58, 12.471], [7.294, 9.996, 22.658], [2.046, 2.985, 22.675], [7.218, 8.272, 18.562], [2.046, 9.989, 22.663], [4.49, 6.482, 22.724], [1.888, 8.253, 18.572], [5.919, 2.985, 21.184], [9.734, 2.989, 22.721], [7.294, 2.992, 22.651], [0.674, 9.99, 21.191], [9.735, 6.492, 22.715], [0.908, 4.69, 16.943], [8.575, 9.752, 18.18], [8.557, 6.903, 15.217], [0.499, 8.226, 17.055], [4.984, 2.816, 16.972], [7.63, 4.746, 18.542], [2.046, 6.492, 22.674], [4.49, 2.98, 22.719], [0.676, 2.991, 21.2], [2.104, 4.896, 18.58], [8.934, 4.524, 16.822], [10.059, 4.74, 20.906], [4.693, 9.986, 16.142], [2.082, 8.237, 20.711], [0.833, 9.984, 19.084], [6.236, 10.037, 19.11], [3.863, 1.945, 18.317], [7.33, 8.239, 20.706], [9.989, 6.41, 16.542], [10.057, 8.241, 20.9], [3.278, 6.778, 18.483], [2.085, 4.742, 20.718], [8.588, 8.24, 22.288], [3.338, 1.232, 22.296], [7.49, 1.237, 18.58], [3.817, 4.431, 17.706], [7.332, 4.747, 20.702], [2.238, 1.032, 18.568], [4.489, 9.982, 22.722], [0.837, 6.462, 19.064], [9.735, 9.99, 22.714], [8.585, 1.24, 22.285], [7.329, 1.24, 20.7], [0.948, 1.292, 17.022], [6.162, 6.398, 19.095], [10.058, 1.243, 20.901], [4.802, 1.233, 20.9], [3.117, 9.736, 17.789], [6.026, 6.104, 14.217], [4.808, 4.736, 20.909], [3.338, 8.232, 22.297], [6.284, 2.997, 18.951], [4.882, 6.232, 17.432], [8.586, 4.74, 22.288], [10.13, 10.146, 16.973], [5.92, 9.986, 21.189], [1.129, 3.016, 19.002], [6.359, 1.261, 16.962], [8.558, 6.703, 18.143], [2.082, 1.245, 20.712], [4.806, 8.234, 20.906], [5.848, 8.035, 17.043], [7.296, 6.491, 22.667], [8.84, 3.047, 18.926], [0.676, 6.49, 21.197], [5.925, 6.486, 21.194], [3.341, 4.733, 22.302], [10.183, 2.992, 17.453], [9.383, 9.865, 15.232], [4.211, 1.364, 15.667], [3.84, 6.32, 15.662], [9.877, 8.137, 13.73], [9.52, 5.013, 11.622], [0.752, 6.577, 14.809], [6.304, 4.729, 16.998], [8.917, 1.441, 16.947], [3.714, 0.605, 12.411], [4.932, 2.082, 13.557], [0.941, 4.521, 13.818], [7.571, 4.619, 14.991], [3.768, 8.976, 14.765], [6.354, 9.764, 15.083], [1.123, 1.474, 11.882], [2.591, 7.403, 14.359], [7.694, 0.592, 15.46], [6.72, 7.901, 14.631], [4.224, 9.248, 12.776]]}, "structure_after_r2SCAN": {"cell_angstrom": [10.5, 10.5, 28.0], "elements": "Si O O Si O O O O O O O O O O Si O O O O Si O Si O Si O O O Si O O Si O Si Si O O O O O Si O O Si Si Si Si Si O O O O O O Si Si O O O Si Si Si Si O O O O O O Si Si O O O O Hf O O Hf Hf O O Hf O O O O O Hf Hf O O Hf Hf O O Hf O O O O O Hf O O O Hf Hf Hf O O Hf O O O Hf O O O O O O O O Hf O Hf Hf Hf Hf O O O O O O O O Hf Hf Hf Hf O O O Ca O O O O O Ca Ca Ca O O O Mg Mg Mg Mg", "tags": "1001111100110100100000001010110110011001000101000001100100111100111110012212212222211111122211212111212122211212122211221122112121112212122211111111111111111111", "positions_angstrom": [[5.708, 5.776, 9.842], [6.033, 1.217, 6.313], [3.886, 8.082, 8.629], [4.648, 5.32, 14.348], [9.185, 0.92, 12.59], [0.336, 7.101, 11.694], [9.857, 0.538, 9.996], [6.855, 4.823, 10.486], [4.447, 2.524, 8.039], [1.002, 2.716, 5.276], [4.848, 3.791, 14.829], [9.685, 3.27, 13.959], [8.086, 0.843, 7.999], [1.531, 7.747, 9.773], [3.244, 1.565, 8.569], [6.092, 9.52, 7.845], [1.701, 4.875, 11.567], [9.304, 9.105, 8.048], [6.905, 5.936, 6.041], [1.547, 9.244, 5.88], [5.449, 5.414, 8.292], [9.769, 4.477, 8.509], [0.288, 3.91, 7.408], [2.596, 6.413, 6.003], [6.365, 7.253, 9.994], [10.462, 9.365, 5.601], [7.844, 9.474, 10.204], [6.982, 0.121, 7.015], [3.465, 5.596, 13.215], [3.812, 3.347, 12.135], [2.14, 1.703, 5.891], [7.387, 2.046, 14.207], [3.37, 4.79, 11.735], [4.805, 9.402, 8.816], [7.857, 9.764, 5.947], [8.925, 3.503, 9.493], [2.552, 8.124, 12.409], [8.753, 5.523, 7.818], [1.642, 5.239, 5.405], [2.575, 0.832, 11.299], [5.622, 3.816, 6.14], [9.032, 7.354, 5.984], [8.516, 5.862, 6.254], [8.631, 2.308, 13.206], [4.952, 2.414, 6.489], [10.342, 0.461, 11.558], [9.152, 8.893, 6.412], [4.192, 6.049, 5.983], [2.104, 0.169, 5.339], [2.278, 7.878, 5.298], [9.487, 4.816, 5.393], [2.884, 1.871, 10.082], [0.15, 9.41, 11.92], [5.515, 5.344, 6.656], [2.284, 7.912, 8.38], [5.251, 9.526, 10.376], [2.138, 6.531, 7.558], [2.01, 1.713, 7.527], [8.771, 10.253, 9.082], [1.454, 8.487, 11.256], [0.343, 5.655, 11.014], [8.253, 4.124, 10.848], [3.814, 0.082, 8.407], [1.738, 9.137, 7.483], [0.238, 5.382, 9.448], [7.856, 3.029, 11.95], [4.29, 5.587, 10.649], [2.18, 9.909, 10.628], [6.575, 8.646, 10.813], [0.465, 4.179, 5.818], [3.65, 2.209, 5.541], [6.407, 8.489, 12.396], [7.346, 9.841, 22.433], [2.098, 2.83, 22.451], [7.255, 8.135, 18.355], [2.098, 9.834, 22.439], [4.542, 6.326, 22.5], [1.926, 8.105, 18.351], [5.971, 2.83, 20.959], [9.786, 2.833, 22.497], [7.346, 2.837, 22.427], [0.726, 9.835, 20.967], [9.787, 6.337, 22.491], [0.997, 4.49, 16.658], [8.606, 9.6, 17.95], [8.601, 6.756, 15.036], [0.545, 8.094, 16.84], [5.035, 2.676, 16.78], [7.685, 4.61, 18.326], [2.098, 6.337, 22.449], [4.542, 2.824, 22.495], [0.728, 2.836, 20.976], [2.138, 4.735, 18.343], [8.994, 4.402, 16.641], [10.111, 4.584, 20.681], [4.767, 9.864, 15.999], [2.134, 8.082, 20.487], [0.875, 9.836, 18.865], [6.28, 9.897, 18.906], [3.897, 1.801, 18.114], [7.382, 8.084, 20.482], [10.042, 6.262, 16.355], [10.109, 8.086, 20.675], [3.298, 6.616, 18.293], [2.137, 4.587, 20.494], [8.64, 8.085, 22.064], [3.39, 1.077, 22.072], [7.541, 1.084, 18.366], [3.867, 4.287, 17.514], [7.384, 4.592, 20.478], [2.276, 0.887, 18.34], [4.541, 9.827, 22.497], [0.857, 6.294, 18.815], [9.787, 9.835, 22.49], [8.637, 1.085, 22.061], [7.381, 1.085, 20.475], [1.001, 1.147, 16.788], [6.221, 6.242, 18.894], [10.11, 1.088, 20.677], [4.854, 1.078, 20.676], [3.157, 9.589, 17.592], [6.055, 5.978, 13.966], [4.86, 4.581, 20.684], [3.39, 8.076, 22.073], [6.331, 2.858, 18.724], [4.925, 6.099, 17.273], [8.638, 4.584, 22.064], [10.181, 10.006, 16.76], [5.972, 9.83, 20.965], [1.161, 2.866, 18.777], [6.388, 1.079, 16.783], [8.589, 6.575, 17.938], [2.134, 1.089, 20.487], [4.858, 8.078, 20.682], [5.813, 7.938, 16.927], [7.348, 6.336, 22.443], [8.892, 2.902, 18.715], [0.728, 6.335, 20.972], [5.977, 6.331, 20.97], [3.393, 4.578, 22.077], [10.216, 2.834, 17.229], [9.416, 9.718, 15.044], [4.273, 1.252, 15.471], [3.926, 6.218, 15.504], [9.938, 7.994, 13.621], [9.42, 5.015, 11.594], [0.821, 6.438, 14.688], [6.36, 4.618, 16.787], [8.96, 1.286, 16.759], [3.738, 0.551, 12.361], [5.043, 2.016, 13.387], [1.179, 4.288, 13.949], [7.626, 4.554, 14.798], [3.828, 8.857, 14.639], [6.412, 9.613, 14.924], [1.133, 1.395, 11.902], [2.635, 7.298, 14.233], [7.741, 0.437, 15.281], [6.757, 7.794, 14.3], [4.231, 9.186, 12.67]]}, "run_times": ["melt and quench of 2 cells with the learned potential PET-MAD, 64 runs (160 atoms): 2,110 to 10,808 s each on 4 vCPUs (AMD EPYC, Intel Xeon).", "r²SCAN relaxation, 128 runs (160 atoms): 82 to 822 s each on 16 vCPUs (AMD EPYC, Intel Xeon).", "HSE06 single point, 4 runs (160 atoms): 378 to 899 s each on 16 vCPUs (AMD EPYC, Intel Xeon)."]}